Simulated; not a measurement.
{"step": "cyclo[C(C(CH)(CH2))CCHC(CH3)CHCH]* + O* → cyclo[C(C(CH)(CH2))CCHC(CH2)CHCH]* + OH*", "face": "Ru(10-15)", "about": "Part of a network of reactions for the thermal atomic layer deposition of Ru on itself. The slab was cut from the crystal at rev-vdW-DF2's lattice (a = 2.711, c = 4.276 Å), and is 7.2 Å thick, with its lowest 50% of atoms held. It has narrow (0001) terraces, between steps of both close-packed sorts. In rev-vdW-DF2's tests of this slab with Cl, CO and an adatom, a finer k-mesh than the energies' moved an energy of adsorption by up to 0.01 eV (0.6%), a wider cell (where the site was the same) by 0.01 eV (0.6%), and more held layers by 0.13 eV (7.0%), where the percentages are of those energies' mean size.", "method": "Plane-wave PAW DFT in our DFT code. rev-vdW-DF2 made the structures and vibrations, from starts that learned potentials proposed, and r²SCAN+rVV10, optB88-vdW and RPBE are single points on those structures. optB88-vdW is close kin to rev-vdW-DF2, so their agreement shows little, and RPBE has no dispersion, so it binds large fragments too weakly. A star marks what is adsorbed. Each fragment is alone in its cell on a clean face, where a film that grows is crowded and rough. Energies are electronic, with no zero-point energy unless they say so. The slab is Ru100, with its lowest 50 atoms held, in a cell of 1.69 nm² by 25 Å, with a dipole correction. Its k-mesh is 2×2 shifted for structures and 2×2 shifted for energies, which are extrapolated from a Gaussian smearing of 0.2 eV. Each energy had a search for lower electronic states. rev-vdW-DF2's also tested for a magnet, and the other methods have spin only where it found one. Wavenumbers are with the slab held still, so by the reduced mass the stretch of a bond to one of its atoms is too low, by up to about half where that atom is much the lighter. Reactants and products are each at their lowest found, and apart, from runs that aren't among those timed here. Atoms count as bonded within 1.22 times the sum of their covalent radii plus 0.1 Å, and hollows of different stacking aren't told apart.", "search": "The learned potential PET-MAD began 18 scans and 40 guesses with the bonds half made, and refined the lowest, which it also tried at 24 other places. Another learned potential climbed from 32 copies of the lowest tops. DFT tried 1 of the lowest paths, and a lower one may exist. Moves between sites and conformers are taken to be faster than the step. One calculator jumped between all these structures, which is the likely cause of any warning on its trajectory's energy.", "known_errors": ["Against 15 barriers of small molecules on Ru, Rh, Ir and NiAl, derived from measurements (three are those of functionals that match molecular beams, one of them RPBE), the mean absolute error was 0.41 eV (46% of the mean size) in rev-vdW-DF2, 0.50 (55%) in r²SCAN+rVV10, 0.35 (39%) in optB88-vdW and 0.16 (18%) in RPBE. On average rev-vdW-DF2 put the 7 from the gas 0.56 eV (77%) too low, the 5 splittings on the surface 0.29 eV (31%) too low and the 3 recombinations 0.28 eV (22%) too high. In rev-vdW-DF2, 29 differences between them of over 0.2 eV (0.87 on average) were 58% off, and 86% had the right sign. So rev-vdW-DF2 missed our pass mark (0.2 eV and 25%, with differences under 50% off and 85% right in sign). RPBE met it. Trends between faces are barely tested. No measured case had a halogen, a precursor or a large ligand, or was on Mo or a silicide.", "A random 162 steps were searched again on PET-MAD alone, about three times as hard and from another seed. In rev-vdW-DF2 its top was over 0.1 eV lower (about 14% of a typical barrier) in 24, and that much higher in 11. Only 10 of the lower ones were converged saddles that lead to the products, and those were at most 0.5 eV lower.", "As a test of the program alone, VASP made r²SCAN+rVV10 single points on the same structures for 1099 steps of smaller fragments without spin. Its barriers differed from our DFT code's by a mean 0.004 eV (0.6% of their mean size), and by at most 0.03."], "outcome": "The top is a saddle that was converged on DFT's forces, with a negative curvature along its mode. DFT relaxations from its two sides gave the structures before and after it. Those could stop at 0.05 eV/Å, so either may be a shelf and no true minimum.", "top_above_the_reactants_eV": {"rev-vdW-DF2": 1.66, "r²SCAN+rVV10": 1.74, "optB88-vdW": 1.73, "RPBE": 1.74, "range": "0.08 eV, 5% of their mean size (0.08 eV without RPBE)"}, "reaction_energy_eV": {"rev-vdW-DF2": -0.03, "r²SCAN+rVV10": -0.08, "optB88-vdW": 0.03, "RPBE": 0.06, "range": "0.14 eV, of values near zero (0.11 eV without RPBE)", "signs": "differ, but only by RPBE's"}, "rates": {"about": "By transition-state theory, at kT/h over the highest in free energy of the top and the two sides, with no tunnelling, diffusion or count of equivalent paths. Where two fragments meet, a constant is per site, and is to be multiplied by both coverages. The adsorbate's atoms vibrate harmonically on a rigid slab, with imaginary modes and those under 50 cm⁻¹ raised to that, which understates the entropy of what is loosely bound.", "°C": [200, 300, 400], "forward": {"rev-vdW-DF2_zero_point_change_to_the_top_eV": -0.17, "rev-vdW-DF2_prefactor_over_the_top_at_300_°C_per_s": "5.5e+12", "log10_rate_constant_per_s": {"rev-vdW-DF2": [-3.2, -0.3, 1.7], "r²SCAN+rVV10": [-4.0, -1.0, 1.1], "optB88-vdW": [-3.9, -0.9, 1.1], "RPBE": [-4.1, -1.1, 1.0], "range": [0.9, 0.8, 0.7], "range_without_RPBE": [0.8, 0.7, 0.6]}}, "backward": {"rev-vdW-DF2_zero_point_change_to_the_top_eV": -0.14, "rev-vdW-DF2_prefactor_over_the_top_at_300_°C_per_s": "5.6e+12", "log10_rate_constant_per_s": {"rev-vdW-DF2": [-3.7, -0.8, 1.2], "r²SCAN+rVV10": [-5.1, -2.0, 0.2], "optB88-vdW": [-3.8, -0.9, 1.2], "RPBE": [-3.6, -0.7, 1.3], "range": [1.5, 1.3, 1.1], "range_without_RPBE": [1.4, 1.2, 1.0]}}}, "in_rev-vdW-DF2": {"apart": {"cyclo[C(C(CH)(CH2))CCHC(CH3)CHCH]*": "C to 2 Ru (×2); C to 1 Ru (×6); C to 3 Ru", "O*": "O to 2 Ru", "cyclo[C(C(CH)(CH2))CCHC(CH2)CHCH]*": "C to 2 Ru (×2); C to 1 Ru (×7); C to 3 Ru", "OH*": "O to 2 Ru"}, "along_the_path": {"before": {"eV_against_the_top_on_the_structures_mesh": -1.39, "parting_C12–H15_Å": 1.1, "forming_H15–O20_Å": 2.64, "bonded": "C to 2 Ru (×2); C to 1 Ru (×6); C to 3 Ru; O to 2 Ru"}, "top": {"eV_against_the_top_on_the_structures_mesh": 0.0, "parting_C12–H15_Å": 1.46, "forming_H15–O20_Å": 1.3, "bonded": "C to 2 Ru (×2); C to 1 Ru (×7); C to 3 Ru; H to 1 Ru; O to 2 Ru"}, "after": {"eV_against_the_top_on_the_structures_mesh": -1.43, "parting_C12–H15_Å": 3.17, "forming_H15–O20_Å": 0.98, "bonded": "C to 2 Ru (×4); C to 1 Ru (×6); O to 2 Ru"}}, "at_the_top": {"bonds_to_the_slab_Å": {"C1–Ru(s)": [2.09, 2.14], "C3–Ru(s)": [2.37], "C4–Ru(s)": [2.19], "C7–Ru(s)": [2.35, 2.54], "C8–Ru(s)": [2.04, 2.44, 2.48], "C9–Ru(s)": [2.25], "C11–Ru(s)": [2.12], "C12–Ru(s)": [2.5], "H15–Ru(s)": [1.83], "C16–Ru(s)": [2.33], "C18–Ru(s)": [2.12], "O20–Ru(s)": [1.93, 2.12]}, "own_bonds_Å": {"C1–C3": 1.48, "C3–C4": 1.44, "C3–C7": 1.5, "C7–C8": 1.46, "C8–C9": 1.45, "C9–C11": 1.47, "C11–C12": 1.5, "C11–C16": 1.45, "C7–C18": 1.46, "C16–C18": 1.45}, "bader_charge_e": -1.89, "bader_charges_e": {"C1": -0.34, "C3": -0.07, "C4": -0.16, "C7": -0.11, "C8": -0.27, "C9": -0.12, "C11": -0.09, "C12": -0.22, "C16": -0.11, "C18": -0.12, "O20": -0.92}, "work_function_eV": {"clean": 4.87, "with_it": 4.42}, "d_band_centre_of_the_bonded_atoms_when_clean_eV": -1.43, "largest_move_of_a_slab_atom_Å": 0.16, "wavenumbers_cm-1": "1517i 100 118 146 211 233 269 280 299 312 327 351 363 384 429 443 474 492 531 552 585 589 598 631 662 705 736 744 771 792 842 867 886 931 958 997 1006 1020 1101 1117 1125 1135 1201 1242 1257 1272 1292 1344 1392 1393 1397 1628 2810 2891 2913 2984 3026 3029 3063 3070", "structure_Å": "C1 0.00 0.00 0.67; H2 0.13 -0.89 1.31; C3 -1.30 0.67 0.90; C4 -2.40 -0.08 1.46; H5 -3.18 0.49 1.98; H6 -2.15 -1.04 1.91; C7 -1.40 2.16 0.86; C8 -2.65 2.84 0.49; C9 -2.86 4.23 0.83; H10 -3.90 4.53 1.08; C11 -1.84 5.04 1.51; C12 -2.18 6.39 2.05; H13 -1.44 6.75 2.76; H14 -3.18 6.35 2.53; H15 -2.71 7.68 1.64; C16 -0.62 4.34 1.87; H17 0.06 4.82 2.58; C18 -0.43 2.92 1.64; H19 0.19 2.37 2.36; O20 -3.06 8.92 1.39; Ru(s) -0.13 -0.46 -1.42; Ru(s) 1.83 0.65 -0.12; Ru(s) -2.76 -0.30 -0.69; Ru(s) -1.40 1.99 -1.49; Ru(s) 0.73 3.14 -0.11; Ru(s) -2.72 4.36 -1.42; Ru(s) -4.09 2.05 -0.71; Ru(s) -0.59 5.51 -0.15; Ru(s) -1.97 7.77 -0.03; Ru(s) -3.24 10.18 -0.07"}}, "notes": ["Whatever has over nine atoms other than H is in a wider cell than the rest. Each energy is taken against its own cell's clean slab."], "run_times": ["a search for a fragment's poses with the learned potential PET-MAD (119 atoms): 1,670 s on 16 vCPUs (Intel Xeon).", "a search for a step's saddles with the learned potential PET-MAD (120 atoms): 1,921 s on 16 vCPUs (Intel Xeon).", "rev-vdW-DF2 search for a saddle and its ends in our DFT code, with the learned potential PET-MAD choosing the steps (120 atoms): 1,174 s on 16 vCPUs (AMD EPYC).", "rev-vdW-DF2 relaxation of a slab in our DFT code (100 atoms): 60 s on 16 vCPUs (AMD EPYC).", "rev-vdW-DF2 single point on a slab in our DFT code, with a search for lower electronic states, 3 runs (100 to 120 atoms): 44 to 722 s each on 16 vCPUs (AMD EPYC, Intel Xeon).", "r²SCAN+rVV10 single point on a slab in our DFT code, with a search for lower electronic states, 2 runs (100 to 120 atoms): 226 to 311 s each on 16 vCPUs (AMD EPYC).", "optB88-vdW single point on a slab in our DFT code, with a search for lower electronic states, 2 runs (100 to 120 atoms): 54 to 218 s each on 16 vCPUs (AMD EPYC, Intel Xeon).", "RPBE single point on a slab in our DFT code, with a search for lower electronic states, 2 runs (100 to 120 atoms): 56 to 59 s each on 16 vCPUs (AMD EPYC, Intel Xeon).", "searches for saddles and their ends with a learned potential, and not DFT (120 atoms): 32 s on one shared H100.", "rev-vdW-DF2 force constants of an adsorbate by finite differences in our DFT code, 4 runs (120 atoms): 1,024 to 3,529 s each on 16 vCPUs (AMD EPYC, Intel Xeon)."]}